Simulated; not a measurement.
{"property": "hyperfine couplings of a paramagnetic defect, as ESR and ENDOR would see them", "host": "wurtzite AlN", "formula": "AlN", "defect": "Ca on a site of Al next to Ca on a site of Al", "symbol": "Ca_Al–Ca_Al", "charge": -1, "spin_S": "1/2", "method": "Every coupling is calculated by DFT, and not measured, in the plane-wave PAW program VASP 6.6.1 (a patched build), with the tensors as in Szász, Hornos, Marsman and Gali (Phys. Rev. B 88, 075202). Each is under its method's name: the screened hybrid HSE06; DD-PBE0, an unscreened hybrid with a share of 1/ε∞ = 0.236 of exact exchange (with ε∞ from r²SCAN in our DFT code); the meta-GGA r²SCAN; or the GGA PBEsol. With less exact exchange a trapped carrier tends to spread further. The cell has 160 sites, on r²SCAN's lattice from our DFT code, with the Γ point alone, a cutoff of 400 eV and the PAW files Al_GW, Ca_sv_GW and N. The starting structure and the spin came from an earlier search over sites, shapes and spins, in r²SCAN and HSE06 in our DFT code. HSE06 relaxed it at that spin, aiming at forces under 0.05 eV/Å. Each method was then made self-consistent at that one structure and spin, from HSE06's orbitals. To show the one k-point's error, which is probably smaller in the hybrids, PBEsol was also run on a 2×2×2 Monkhorst–Pack mesh. The contact term includes VASP's perturbative term for the core's polarisation at N, which VASP finds with a GGA's potential in every method. It leaves out the frozen core's polarisation at Al and Ca. The calculation is scalar-relativistic, with no spin–orbit coupling, and so has no g shift and no orbital term. It has no vibrations either. Nuclear spins, moments and abundances are from EasySpin's table, after Stone (IAEA INDC(NDS)-0658 and 0650).", "lab_check": "For nuclei other than transition-metal guests' own, the method passed its check against 73 measured couplings of 45 centres: HSE06's median error in a coupling's size was 7%, with 65 within 30%. DD-PBE0's was 7%, r²SCAN's 10% and PBEsol's 19%. HSE06's median error in 16 measured quadrupole couplings' sizes was 8%, and 58 of 71 centres had the point group of their source's model. Signs weren't checked, and many of the measured values were read from abstracts or from others' tables. Another 8 measured centres have no finished calculation.", "known_error": "In tests in HSE06 on a few centres, the largest coupling of the atom with the most spin changed by up to 7% in a cell twice as large (5 centres, in SiC, AlN, Si₃N₄ and HfO₂), by up to 3% with a higher cutoff and finer grids (9 centres), and by under 1% when relaxed further (10). In the first two of those tests, weaker couplings changed by up to 11% and 6%. All of those were at the Γ point. For five more centres in smaller cells of InGaZnO₄, In₂O₃ and ZnO, three of them at a mean-value point, the higher cutoff and finer grids changed none by over 4%. In narrower gaps the spin reaches further, and the errors are larger: for Se⁺ in Si, in PBEsol, 512 sites on a mesh changed the nearest Si's coupling by about 20%, and a weaker one by over a factor of two. Each PAW file was tested on a few small radicals or free ions, against all-electron X2C in PySCF in the same functional, with the coupling's operator by our own code. Each isotope below has VASP's error in a for the worst test with s-like spin, and for the worst with pure p or d spin, whose a comes from polarisation alone, where there was such a test. Those errors are percentages of the all-electron HSE06 value, and a positive one lies on the side away from zero. With p or d spin, much of r²SCAN's and PBEsol's difference from HSE06 in a is this error in the core's treatment, so b and the atoms' spins compare the functionals more fairly. The field gradients weren't tested in that way. Quadrupole couplings of B, Zn, Ga, Ge and In may be somewhat off. Searching 61 defects again, with three times the random moves, found a lower state at 7 of their 183 stable charges (4%).", "definitions": "Couplings are for H = S·A·I, with the state's whole spin S, and include the sign of the isotope's magnetic moment. The isotropic part a is the contact term. The axial part b is half of the dipolar principal value of largest size, so an axial tensor has a + 2b along its axis and a − b across it. At g = 2, 28.0 MHz splits a line by 1 mT. Vzz is the electric field gradient's principal value of largest size, and η is |Vxx − Vyy|/|Vzz|. In the methods other than HSE06, b and Vzz are from the principal values whose axes lie nearest to HSE06's. An atom's spin is the net spin, in electrons, of all the space that is nearer to it than to any other atom, so a vacancy's is shared among its neighbours. The parts by angular momentum are those within its PAW sphere, which misses much of a diffuse orbital and can take in some of a neighbour's. Places are in Å from the defect's middle. They and the axes are in the Cartesian frame of the primitive cell below. A small v is a vacancy.", "notes": ["The quadrupole coupling of Al may be somewhat too small, through its PAW file."], "structure_in_HSE06": {"in_words": "One Ca lies on a 4-fold site of Al, with 4 N at 2.18 to 2.24 Å. One Ca lies on a 4-fold site of Al, with 5 N at 2.17 to 2.81 Å. Those two atoms are 3.11 Å apart.", "atoms_as_element_x_y_z_spin": ["Ca 0.77 -0.46 1.27 0.04", "Ca -0.77 0.46 -1.27 0.01", "N -2.58 -0.62 -1.80 0.00", "N -0.76 2.57 -1.80 0.00", "N 2.59 0.58 0.70 0.01", "N 0.80 -2.56 0.69 0.01", "N 1.07 -0.63 -1.72 0.00", "N -1.12 0.65 0.96 0.78", "N 0.78 -0.45 3.51 0.01"]}, "spin_on_all_atoms_by_element": {"HSE06": {"Al": 0.0, "Ca": 0.05, "N": 0.95}, "DD-PBE0": {"Al": 0.0, "Ca": 0.05, "N": 0.95}, "r²SCAN": {"Al": 0.0, "Ca": 0.05, "N": 0.96}, "PBEsol": {"Al": 0.01, "Ca": 0.05, "N": 0.94}, "PBEsol on the mesh": {"Al": 0.02, "Ca": 0.05, "N": 0.94}}, "isotopes": {"⁴³Ca": {"I": "7/2", "γ/2π_MHz/T": -2.869, "Q_barn": -0.0408, "natural_abundance_percent": 0.135, "tests_on_radicals": {"with s-like spin": {"all_electron_a_in_HSE06_MHz": -299, "VASP's_error_percent": {"HSE06": 2, "r²SCAN": 3, "PBEsol": 3}}, "VASP's_error_in_b_in_HSE06_percent": -3}}, "¹⁴N": {"I": "1", "γ/2π_MHz/T": 3.078, "Q_barn": 0.02044, "natural_abundance_percent": 99.632, "tests_on_radicals": {"with s-like spin": {"all_electron_a_in_HSE06_MHz": 127, "VASP's_error_percent": {"HSE06": 2, "r²SCAN": 13, "PBEsol": 5}}, "with pure p spin": {"all_electron_a_in_HSE06_MHz": 26.2, "VASP's_error_percent": {"HSE06": 6, "r²SCAN": 67, "PBEsol": 22}}, "VASP's_error_in_b_in_HSE06_percent": 3}}, "²⁷Al": {"I": "5/2", "γ/2π_MHz/T": 11.103, "Q_barn": 0.1466, "natural_abundance_percent": 100.0, "tests_on_radicals": {"with s-like spin": {"all_electron_a_in_HSE06_MHz": 640, "VASP's_error_percent": {"HSE06": -1, "r²SCAN": -5, "PBEsol": 0}}, "with pure p spin": {"all_electron_a_in_HSE06_MHz": -118, "VASP's_error_percent": {"HSE06": 4, "r²SCAN": 11, "PBEsol": -4}}, "VASP's_error_in_b_in_HSE06_percent": 0}}}, "about_the_shells": "No symmetry was imposed on the runs. The approximate point group has those of the crystal's operations that keep the nearby atoms within 0.07 Å (0.2 Å in a flexible network, if its bonds match), and the main spins and their couplings within 15%, in HSE06 or on a mesh if one was run. Spins and tensors are averaged over it, since the supercell and its k-point often have less symmetry than the defect. Where they split like nuclei by more than that, the group found is too low. A shell is the nuclei of one element that lie about as far from the defect's middle and whose principal values match within about 5% of the largest, by symmetry or by chance. Its values are their mean, and its place, neighbours and axis are those of one of them. Only the defect's own atoms, those with the most spin and the most strongly coupled are given, and none that lies nearly as close to the defect's image in the next cell. The values are for one frozen structure, whose spin can be gathered on fewer atoms than ESR finds. A real centre that hops or tunnels between like distortions shows their average, and one on another of the host's sites may differ.", "approximate_point_group": "Cs", "shells": [{"nucleus": "⁴³Ca", "count": 1, "role": "the defect's own", "place_Å": "0.77 -0.46 1.27", "from_the_nearest_atom_with_the_most_spin_Å": 2.21, "neighbours": "4 N at 2.18 to 2.24 Å", "spin_on_each_atom": {"HSE06": 0.036, "DD-PBE0": 0.036, "r²SCAN": 0.036, "PBEsol": 0.037, "PBEsol on the mesh": 0.035}, "spin_in_its_sphere_in_HSE06": {"s": 0.003, "p": 0.01, "d": 0.024}, "isotropic_a_MHz": {"PBEsol": 4.89, "PBEsol on the mesh": 1.85}, "axial_b_MHz": {"HSE06": -6.34, "DD-PBE0": -6.36, "r²SCAN": -6.66, "PBEsol": -7.02, "PBEsol on the mesh": -6.36}, "principal_values_in_HSE06_MHz": [-23.7, -4.76, -4.57], "axis_of_b_in_HSE06": "0.87 -0.50 0.00", "quadrupole_coupling_eQVzz/h_MHz": {"HSE06": -3.18, "DD-PBE0": -3.19, "r²SCAN": -3.13, "PBEsol": -3.24, "PBEsol on the mesh": -3.15}, "η_in_HSE06": 0.77}, {"nucleus": "⁴³Ca", "count": 1, "role": "the defect's own", "place_Å": "-0.77 0.46 -1.27", "from_the_nearest_atom_with_the_most_spin_Å": 2.27, "neighbours": "5 N at 2.17 to 2.81 Å", "spin_on_each_atom": {"HSE06": 0.011, "DD-PBE0": 0.011, "r²SCAN": 0.01, "PBEsol": 0.012, "PBEsol on the mesh": 0.013}, "spin_in_its_sphere_in_HSE06": {"p": 0.003, "d": 0.007}, "isotropic_a_MHz": {"HSE06": -0.19, "DD-PBE0": -0.07, "r²SCAN": 1.6, "PBEsol": 3.64, "PBEsol on the mesh": 4.13}, "axial_b_MHz": {"HSE06": -2.11, "DD-PBE0": -2.11, "r²SCAN": -2.14, "PBEsol": -2.03, "PBEsol on the mesh": -2.19}, "principal_values_in_HSE06_MHz": [-4.41, 2.03, 1.8], "axis_of_b_in_HSE06": "-0.48 0.28 0.83", "quadrupole_coupling_eQVzz/h_MHz": {"HSE06": -4.0, "DD-PBE0": -4.01, "r²SCAN": -3.72, "PBEsol": -3.5, "PBEsol on the mesh": -3.56}, "η_in_HSE06": 0.16}, {"nucleus": "¹⁴N", "count": 1, "role": "the one with the most spin in HSE06", "place_Å": "-1.12 0.65 0.96", "neighbours": "2 Al at 1.84 Å and 2 Ca at 2.21 to 2.27 Å", "spin_on_each_atom": {"HSE06": 0.784, "DD-PBE0": 0.782, "r²SCAN": 0.734, "PBEsol": 0.595, "PBEsol on the mesh": 0.594}, "spin_in_its_sphere_in_HSE06": {"s": 0.016, "p": 0.502}, "isotropic_a_MHz": {"HSE06": 17.3, "DD-PBE0": 16.9, "r²SCAN": 37.9, "PBEsol": 11.8, "PBEsol on the mesh": 11.6}, "core's_part_of_a_in_HSE06_MHz": -35.8, "axial_b_MHz": {"HSE06": 36.0, "DD-PBE0": 36.0, "r²SCAN": 34.5, "PBEsol": 27.1, "PBEsol on the mesh": 27.0}, "principal_values_in_HSE06_MHz": [89.3, -19.1, -18.4], "axis_of_b_in_HSE06": "0.67 -0.38 0.64", "quadrupole_coupling_eQVzz/h_MHz": {"HSE06": 6.06, "DD-PBE0": 6.05, "r²SCAN": 5.64, "PBEsol": 4.44, "PBEsol on the mesh": 4.43}, "η_in_HSE06": 0.33}, {"nucleus": "²⁷Al", "count": 2, "place_Å": "-2.46 -0.50 1.46", "from_the_nearest_atom_with_the_most_spin_Å": 1.84, "neighbours": "4 N at 1.84 to 1.89 Å", "spin_on_each_atom": {"HSE06": -0.002, "DD-PBE0": -0.002, "r²SCAN": -0.004, "PBEsol": 0.0, "PBEsol on the mesh": 0.0}, "spin_in_its_sphere_in_HSE06": {"s": -0.003, "p": -0.007, "d": 0.004}, "isotropic_a_MHz": {"HSE06": -28.9, "DD-PBE0": -28.8, "r²SCAN": -28.5, "PBEsol": -21.3, "PBEsol on the mesh": -21.0}, "axial_b_MHz": {"HSE06": 0.96, "DD-PBE0": 0.97, "r²SCAN": 0.7, "PBEsol": 0.72, "PBEsol on the mesh": 0.7}, "principal_values_in_HSE06_MHz": [-30.3, -29.5, -27.0], "axis_of_b_in_HSE06": "0.68 0.69 -0.26", "quadrupole_coupling_eQVzz/h_MHz": {"HSE06": 4.35, "DD-PBE0": 4.35, "r²SCAN": 3.99, "PBEsol": 3.78, "PBEsol on the mesh": 3.81}, "η_in_HSE06": 0.57}, {"nucleus": "¹⁴N", "count": 2, "place_Å": "-2.35 3.19 0.79", "from_the_nearest_atom_with_the_most_spin_Å": 2.83, "neighbours": "4 Al at 1.87 to 1.91 Å", "spin_on_each_atom": {"HSE06": 0.043, "DD-PBE0": 0.043, "r²SCAN": 0.049, "PBEsol": 0.057, "PBEsol on the mesh": 0.054}, "spin_in_its_sphere_in_HSE06": {"s": 0.002, "p": 0.032}, "isotropic_a_MHz": {"HSE06": 3.94, "DD-PBE0": 3.87, "r²SCAN": 4.78, "PBEsol": 2.48, "PBEsol on the mesh": 2.6}, "core's_part_of_a_in_HSE06_MHz": -2.35, "axial_b_MHz": {"HSE06": 2.53, "DD-PBE0": 2.55, "r²SCAN": 2.88, "PBEsol": 3.11, "PBEsol on the mesh": 2.94}, "principal_values_in_HSE06_MHz": [8.99, 1.42, 1.4], "axis_of_b_in_HSE06": "-0.47 0.88 0.04", "quadrupole_coupling_eQVzz/h_MHz": {"HSE06": 0.2, "DD-PBE0": 0.2, "r²SCAN": 0.18, "PBEsol": 0.17, "PBEsol on the mesh": 0.18}, "η_in_HSE06": 0.37}, {"nucleus": "²⁷Al", "count": 2, "place_Å": "-2.33 4.97 1.38", "from_the_nearest_atom_with_the_most_spin_Å": 4.5, "neighbours": "4 N at 1.87 to 1.90 Å", "spin_on_each_atom": {"HSE06": 0.004, "DD-PBE0": 0.004, "r²SCAN": 0.004, "PBEsol": 0.005, "PBEsol on the mesh": 0.005}, "spin_in_its_sphere_in_HSE06": {"p": 0.003, "d": 0.001}, "isotropic_a_MHz": {"HSE06": 3.01, "DD-PBE0": 3.15, "r²SCAN": 3.02, "PBEsol": 0.92, "PBEsol on the mesh": 2.21}, "axial_b_MHz": {"HSE06": 1.29, "DD-PBE0": 1.3, "r²SCAN": 1.44, "PBEsol": 1.58, "PBEsol on the mesh": 1.51}, "principal_values_in_HSE06_MHz": [5.59, 1.75, 1.7], "axis_of_b_in_HSE06": "-0.01 0.95 0.32", "quadrupole_coupling_eQVzz/h_MHz": {"HSE06": -2.37, "DD-PBE0": -2.37, "r²SCAN": -2.29, "PBEsol": -2.18, "PBEsol on the mesh": -2.14}, "η_in_HSE06": 0.97}, {"nucleus": "¹⁴N", "count": 2, "place_Å": "-0.76 2.27 3.34", "from_the_nearest_atom_with_the_most_spin_Å": 2.89, "neighbours": "4 Al at 1.88 to 1.91 Å", "spin_on_each_atom": {"HSE06": 0.016, "DD-PBE0": 0.016, "r²SCAN": 0.018, "PBEsol": 0.019, "PBEsol on the mesh": 0.02}, "spin_in_its_sphere_in_HSE06": {"s": 0.001, "p": 0.013}, "isotropic_a_MHz": {"HSE06": 1.14, "DD-PBE0": 1.11, "r²SCAN": 1.3, "PBEsol": 0.46, "PBEsol on the mesh": 0.4}, "core's_part_of_a_in_HSE06_MHz": -0.9, "axial_b_MHz": {"HSE06": 1.08, "DD-PBE0": 1.09, "r²SCAN": 1.18, "PBEsol": 1.12, "PBEsol on the mesh": 1.2}, "principal_values_in_HSE06_MHz": [3.31, 0.07, 0.05], "axis_of_b_in_HSE06": "-0.08 0.60 0.79", "quadrupole_coupling_eQVzz/h_MHz": {"HSE06": -0.31, "DD-PBE0": -0.31, "r²SCAN": -0.32, "PBEsol": -0.33, "PBEsol on the mesh": -0.33}, "η_in_HSE06": 0.89}, {"nucleus": "²⁷Al", "count": 1, "place_Å": "-0.77 0.45 3.92", "from_the_nearest_atom_with_the_most_spin_Å": 2.99, "neighbours": "4 N at 1.84 to 1.91 Å", "spin_on_each_atom": {"HSE06": -0.001, "DD-PBE0": -0.001, "r²SCAN": -0.002, "PBEsol": -0.001, "PBEsol on the mesh": -0.001}, "spin_in_its_sphere_in_HSE06": {"p": -0.001}, "isotropic_a_MHz": {"HSE06": 0.5, "DD-PBE0": 0.56, "r²SCAN": 0.63, "PBEsol": 0.77, "PBEsol on the mesh": 0.96}, "axial_b_MHz": {"HSE06": 0.47, "DD-PBE0": 0.46, "r²SCAN": 0.41, "PBEsol": 0.41, "PBEsol on the mesh": 0.4}, "principal_values_in_HSE06_MHz": [1.43, 0.07, 0.01], "axis_of_b_in_HSE06": "0.10 -0.06 0.99", "quadrupole_coupling_eQVzz/h_MHz": {"HSE06": -4.03, "DD-PBE0": -4.03, "r²SCAN": -3.91, "PBEsol": -3.88, "PBEsol on the mesh": -3.8}, "η_in_HSE06": 0.09}], "agreement_between_methods": {"about": "Each is against HSE06. The overlap is 1 − Σ|s − s′|/Σ(|s| + |s′|) over all atoms, and is 1 where their spins are the same. The counts and the mean are over the shells above that have a principal value of 5 MHz or more in HSE06, and the mean is of the changes' sizes, in the principal value whose axis lies nearest to that of HSE06's largest. DD-PBE0 has nearly HSE06's share of exact exchange in this host, so their agreement is little test.", "DD-PBE0": {"overlap_of_the_atoms'_spins": 1.0, "shells_with_the_same_sign_of_a": "5 of 5", "same_strongest_shell": true, "mean_change_in_the_largest_principal_value_percent": 1}, "r²SCAN": {"overlap_of_the_atoms'_spins": 0.94, "shells_with_the_same_sign_of_a": "5 of 5", "same_strongest_shell": true, "mean_change_in_the_largest_principal_value_percent": 13}, "PBEsol": {"overlap_of_the_atoms'_spins": 0.81, "shells_with_the_same_sign_of_a": "4 of 5", "same_strongest_shell": true, "mean_change_in_the_largest_principal_value_percent": 29}}, "host_crystal": {"space_group": "P6_3mc", "primitive_cell_Å": ["3.1071 0.0000 0.0000", "-1.5536 2.6908 0.0000", "0.0000 0.0000 4.9789"], "supercell_matrix": [[-4, 0, 0], [1, -2, 2], [2, 5, 0]], "nearest_image_Å": 12.4}, "run_times": ["a rough start in PBEsol or PBEsol+U, an HSE06 relaxation, and the couplings in HSE06 and then in the three other methods, and in PBEsol on a mesh, in VASP (160 atoms): 3,231 s on 16 vCPUs (AMD EPYC)."]}